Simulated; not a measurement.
{"formula": "BaCa2VF8", "space_group": "P2/m", "property": "effective masses", "method": {"name": "r²SCAN+U without spin–orbit coupling or phonons, as the bare bands' conductivity masses, averaged over each edge's carriers at 300 K", "program": "The DFT code and BoltzTraP2 26.3.1"}, "notes": ["A carrier's mass is the harmonic mean over directions.", "The distance to the next band is the least at one k-point, among the states within 0.1 eV of the edge.", "A density-of-states mass is that of one band with both spins which would hold as many carriers.", "The moments are held in their order, which a real crystal may have lost at 300 K. Another order, even of nearly the same energy, can halve or double a heavy mass.", "Values are capped at 50 mₑ. A heavier mass is only rough, and the interpolation's noise can make it far too light.", "These masses can depend strongly on the U, and with the same U two codes differed by a quarter in one of our tests. Real carriers in such a crystal may hop as small polarons, which are left out.", "Coordinates of k are in the reciprocal axes of the conventional cell.", "The remaining notes are on the crystal's structure and ground state.", "In our tests on five chlorides and bromides, the gap in r²SCAN with a U was up to 1.5 eV too narrow. We have tested no fluoride, whose gap may be several eV too narrow.", "r²SCAN+U can choose the wrong magnetic order, or give one to a crystal that really has none."], "caution": "Some of these results are doubtful; see the notes after them.", "structure": {"cell": {"a": 4.169, "b": 7.606, "c": 5.529, "beta": 94.06}, "sites": [["Ba", "1a", 0, 0, 0], ["Ca", "2l", 0.5, 0.269, 0.5], ["V", "1b", 0, 0.5, 0], ["F", "2m", 0.5118, 0, 0.2765], ["F", "2n", 0.4245, 0.5, 0.2393], ["F", "4o", 0.0496, 0.2866, 0.745]], "relaxed_in": "r²SCAN+U (U = 1 eV on V)", "starting_structure": "a calculated one from the Alexandria database"}, "values": {"electron_mass_mₑ": 0.59, "electron_masses_by_direction_mₑ": {"at 7° from the normal to the ab plane": 0.54, "along b": 0.59, "at 7° from a": 0.64}, "electron_density_of_states_mass_mₑ": 0.37, "effective_density_of_conduction_states_at_300_K_per_cm3": 5.5e+18, "conduction_bottom_at": "Γ", "distance_to_the_next_conduction_band_of_its_spin_eV": 0.59, "distance_to_the_conduction_bottom_of_the_other_spin_eV": 0.13, "hole_mass_mₑ": 8.4, "hole_masses_by_direction_mₑ": {"along a": 2.9, "normal to the ab plane": "over 50", "along b": "over 50"}, "hole_density_of_states_mass_mₑ": 8.4, "effective_density_of_valence_states_at_300_K_per_cm3": 6.1e+20, "valence_top_at": "zone-boundary point k = (0, 0.5, 0.5)", "distance_to_the_next_valence_band_of_its_spin_eV": 0.3, "distance_to_the_valence_top_of_the_other_spin_eV": "over 3"}, "ground_state": {"method": "r²SCAN+U", "program": "dft", "energy_above_hull_meV_per_atom": 100, "magnetic_order": "ferromagnetic", "kind_of_order_is_decided_in_this_method": false}, "notes_on_the_results": {"notes": ["Holes, whose edge lies at the zone-boundary point k = (0, 0.5, 0.5): 2.87 mₑ along a, 100 normal to the ab plane and 44000 along b, with a harmonic mean of 8.38. Their density-of-states mass, that of one band with both spins which would hold as many carriers as all their valleys do, is 8.39 mₑ. At the edge's own wavevector, the next band of its spin lies 0.41 eV lower. Among the states within 0.1 eV of the edge, that vertical distance falls to about 0.30 eV. The other spin's edge lies about 4.68 eV lower.", "The remaining notes are on the crystal's structure and ground state.", "The magnetic order is undecided, since the lowest states are too close to rank with confidence.", "The gap depends on the order: in r²SCAN+U and on the same k-points, another state, with opposed spins and no net moment, has a gap that is 0.06 eV wider."], "on_the_method": {"known_error": "We have no test on magnets or on bands as narrow as its holes', whose masses depend strongly on the functional and the U, and whose real carriers often hop as small polarons."}}, "run_times": {"this_property": ["r²SCAN+U single point with band energies, 5 runs (12 atoms, 216 k-points, spin-polarised): from 12 s (bands at 100 k-points) to 22 s (bands at 264 k-points) on 16 vCPUs (AMD EPYC), summing to 90 s.", "BoltzTraP2, band interpolation and Boltzmann transport (12 atoms, 5 bands, 469 irreducible k-points): 6 s on 4 vCPUs (AMD EPYC).", "Together these used 24 vCPU-minutes."]}}